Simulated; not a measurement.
{"formula": "K2NF7", "space_group": "P-1", "property": "effective masses", "method": {"name": "r²SCAN without spin–orbit coupling or phonons, as the bare bands' conductivity masses, averaged over each edge's carriers at 300 K", "program": "The DFT code and BoltzTraP2 26.3.1"}, "notes": ["A carrier's mass is the harmonic mean over directions.", "The distance to the next band is the least at one k-point, among the states within 0.1 eV of the edge.", "A density-of-states mass is that of one band with both spins which would hold as many carriers.", "The moments are held in their order, which a real crystal may have lost at 300 K. Another order, even of nearly the same energy, can halve or double a heavy mass.", "Values are capped at 50 mₑ. A heavier mass is only rough, and the interpolation's noise can make it far too light.", "Coordinates of k are in the reciprocal axes of the conventional cell.", "The remaining notes are on the crystal's structure and ground state.", "Where the moments lie on non-metals, the gap in r²SCAN can be far narrower than a hybrid functional's.", "r²SCAN can choose the wrong magnetic order, or give one to a crystal that really has none."], "caution": "Some of these results are doubtful; see the notes after them.", "structure": {"cell": {"a": 7.167, "b": 7.814, "c": 7.987, "alpha": 77.5, "beta": 63.56, "gamma": 63.04}, "sites": [["K", "2i", 0.114, 0.0241, 0.2491], ["K", "2i", 0.3795, 0.9901, 0.7504], ["N", "2i", 0.2987, 0.5742, 0.2933], ["F", "2i", 0.0665, 0.86, 0.011], ["F", "2i", 0.1781, 0.1416, 0.5044], ["F", "2i", 0.1851, 0.4982, 0.2516], ["F", "2i", 0.2659, 0.5106, 0.4749], ["F", "2i", 0.3206, 0.8612, 0.4956], ["F", "2i", 0.4392, 0.1403, 0.99], ["F", "2i", 0.4755, 0.5467, 0.8033]], "relaxed_in": "r²SCAN", "starting_structure": "a calculated one from the Alexandria database"}, "values": {"electron_mass_mₑ": "over 50", "electron_masses_by_direction_mₑ": {"at 4° from the normal to the ac plane": 41, "at 15° from c": "over 50", "at 22° from [10−1]": "over 50"}, "electron_density_of_states_mass_mₑ": 13, "effective_density_of_conduction_states_at_300_K_per_cm3": 1.2e+21, "conduction_bottom_at": "zone-boundary point k = (0, 0.5, 0)", "distance_to_the_next_conduction_band_of_its_spin_eV": 0.0, "distance_to_the_conduction_bottom_of_the_other_spin_eV": 4.74, "hole_mass_mₑ": 20, "hole_masses_by_direction_mₑ": {"at 18° from [10−1]": 12, "at 18° from c": 19, "normal to the ac plane": "over 50"}, "hole_density_of_states_mass_mₑ": 17, "effective_density_of_valence_states_at_300_K_per_cm3": 1.8e+21, "valence_top_at": "zone-boundary point k = (0.5, 0.5, 0)", "distance_to_the_next_valence_band_of_its_spin_eV": 0.0, "distance_to_the_valence_top_of_the_other_spin_eV": 0.21}, "ground_state": {"method": "r²SCAN", "program": "dft", "energy_above_hull_meV_per_atom": 29, "magnetic_order": "ferromagnetic", "kind_of_order_is_decided_in_this_method": false}, "notes_on_the_results": {"notes": ["Electrons, whose edge lies at the zone-boundary point k = (0, 0.5, 0): 41.3 mₑ at 4° from the normal to the ac plane, 57 at 15° from c and 70 at 22° from [10−1], with a harmonic mean of 54. Their density-of-states mass, that of one band with both spins which would hold as many carriers as all their valleys do, is 13.1 mₑ. At the edge's own wavevector, the next band of its spin lies 0.06 eV higher. Among the states within 0.1 eV of the edge, that vertical distance falls to zero. The other spin's edge lies about 4.74 eV higher.", "The valence band comes within 0.02 eV of its top at the zone-boundary point k = (0, 0.5, 0) too.", "Holes, whose edge lies at the zone-boundary point k = (0.5, 0.5, 0): 12.4 mₑ at 18° from [10−1], 18.7 at 18° from c and 78 normal to the ac plane, with a harmonic mean of 20.4. Their band comes within 0.02 eV of that edge at the zone-boundary point k = (0, 0.5, 0), where the gap counts as direct. Their density-of-states mass, that of one band with both spins which would hold as many carriers as all their valleys do, is 17.0 mₑ. At the edge's own wavevector, the next band of its spin lies 0.05 eV lower. Among the states within 0.1 eV of the edge, that vertical distance falls to zero. The other spin's edge lies about 0.21 eV lower.", "HSE06 puts a band edge in another valley, so the masses may differ from these.", "The gap of these bands, 2.60 eV, is well under HSE06's, 4.52, so their edges may be other states than the real ones, or have other shapes.", "The interpolation failed our checks on a uniform k-mesh of 180 points, so these masses are from one of 448, with any finer points near the band edges.", "A check of the slopes at some points suggests that the interpolation makes the holes about 12% too heavy.", "The remaining notes are on the crystal's structure and ground state.", "The magnetic order is undecided, since the lowest states are too close to rank with confidence."], "on_the_method": {"known_error": "We have no test on magnets or on bands as narrow as its electrons' and holes', whose masses depend strongly on the functional, and whose real carriers often hop as small polarons."}}, "run_times": {"this_property": ["r²SCAN single point with band energies, 13 runs (20 atoms, 180 k-points, spin-polarised): from 31 s (bands at 302 k-points) to 2.2 min (bands at 405 k-points) on 16 vCPUs, summing to 14 min.", "BoltzTraP2, band interpolation and Boltzmann transport (20 atoms, 20 bands, 354 irreducible k-points): 5 s on 4 vCPUs (AMD EPYC).", "BoltzTraP2, band interpolation and Boltzmann transport (20 atoms, 20 bands, 1,776 irreducible k-points): 31 s on 32 vCPUs (Intel Xeon).", "Together these used 4.0 vCPU-hours."]}}